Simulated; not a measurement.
{"material": "amorphous Sc₀.₈Y₀.₂O₁.₅ on InGaAs₂", "family": "amorphous insulators on silicon, germanium and other cubic channels", "design": {"channel": "InGaAs2", "host": "Sc", "guest": "Y", "share": 0.2, "nitrogen": 0}, "what": "one periodic stack of amorphous Sc₀.₈Y₀.₂O₁.₅ and InGaAs₂(001), with two interfaces", "formula": "Ga24In24Sc48Y12As40O102", "method": "A stack is periodic, with two abrupt interfaces on InGaAs₂(001), and has no native oxide, interlayer, hydrogen or fixed charge. Both of the channel's faces end in Ga and In. The insulator has just enough extra anions to take the electrons of the faces' cut bonds. The channel is an unstrained, ordered cell of eight atoms, and not a random alloy. The insulator was melted and quenched between the faces by the learned potential PET-MAD, with every mass set to 25 u, under restraints that keep the channel whole, its back bonds free of anions, the anions apart and the film unpolarised. Then r²SCAN relaxed it for up to about eight steps at one k-point, with the channel's inner planes held, and lined up the two sides by the potentials at their atoms. The insulator's edges are medians over 6 cells of the glass alone, which PET-MAD quenched and r²SCAN relaxed. They are from PBE0 with 1/ε∞ of exact exchange, in one snapshot of PET-MAD's zero-point and 300 K vibrations. The channel's edges are HSE06's at r²SCAN's lattice, with the valence edge raised as spin–orbit coupling raises r²SCAN's. The code is our DFT code, but for the channel's lattice and spin–orbit shift and the glass's ε∞, which are VASP's.", "check_against_measurements": {"summary": "This method failed its check, against internal photoemission from one group on 12 channels and photoemission from seven groups on silicon. Between channels, a change in the insulator's conduction edge over the channel's valence edge was 0.68 eV off (root mean square), where 0.5 was allowed and predicting no change gives 0.70. A change of insulator was 0.69 eV off for electrons, against 0.64, and 0.87 for holes, against 0.92. Without silica, both were about twice as far off as predicting no change. Against internal photoemission, the conduction edges of insulators other than silica lay 0.5 eV too low on silicon, on average, and 0.5 eV too high on germanium. Barriers for holes were 0.7 eV too high on average, and Al₂O₃'s and HfO₂'s on silicon 0.9 to 2.3 eV too high. Nine of the alloy channels weren't compared, SiGe among them. The channel's gap, which the barrier for electrons subtracts, is unchecked, as are the density, the permittivity and the bonds.", "properties": {}}, "caveats": ["The potential feels no long-range field, and it sets where the ions near the interface end up, and so the interface's dipole. Melting eight pairs again in r²SCAN moved their mean barriers by up to 0.7 eV, and the standard errors leave that out.", "A stack has a gap if r²SCAN gives it over 0.3 eV at its one k-point. The others are averaged in, and the mean is unsound if they are the majority.", "By our own rule, a cell is partly crystallised if its cations' strongest Bragg peak is over half a perfect crystal's. Glassy ones have 0.15 to 0.4 of it, and some lie between.", "The hybrid's gaps of these glasses can miss those of real films by about 2 eV either way. Silica's is 9.9 eV against a measured 8.9 (Afanas'ev and Stesmans, 2000)."], "this_stack": {"electron_barrier_ev": 2.94, "hole_barrier_ev": 2.494, "r2scan_gap_at_one_k_point_ev": 1.509}, "mean_of_all_stacks": {"electron_barrier_ev": 2.884, "hole_barrier_ev": 2.551, "percent_with_a_gap": 100.0}, "partly_crystallised": false, "strongest_bragg_peak_of_the_cations": 0.166, "mean_atom_of_the_channel_faces": {"bonds_to_insulator_anions": 2.0, "bonds_to_insulator_cations": 0.125, "bonds_along_the_face": 0.0, "share_with_under_four_bonds": 0.0}, "largest_force_left_ev_angstrom": 0.244, "quench_ps": 13.8, "structure_from_learned_potential": {"lattice_angstrom": [[11.782, 0.0, 0.0], [0.0, 11.782, 0.0], [0.0, 0.0, 32.955]], "sites_fractional": [["Ga", 0.9928, 0.0055, 0.4462], ["In", 0.2879, 0.2954, 0.446], ["Ga", 0.0124, 0.5069, 0.4554], ["In", 0.2343, 0.7288, 0.4538], ["Ga", 0.4834, 0.0062, 0.4463], ["In", 0.706, 0.2009, 0.4581], ["Ga", 0.5043, 0.5, 0.4385], ["In", 0.7773, 0.7956, 0.4402], ["As", 0.1121, 0.3763, 0.4063], ["As", 0.3851, 0.1379, 0.4006], ["As", 0.1223, 0.8764, 0.4063], ["As", 0.3828, 0.6334, 0.4009], ["As", 0.6263, 0.3616, 0.4054], ["As", 0.8734, 0.1317, 0.4056], ["As", 0.6045, 0.8802, 0.4015], ["As", 0.8899, 0.6272, 0.4074], ["Ga", 0.9984, 0.2502, 0.3594], ["In", 0.2515, 0.0013, 0.3584], ["Ga", 0.0038, 0.751, 0.3595], ["In", 0.248, 0.5007, 0.3585], ["Ga", 0.5053, 0.2532, 0.3564], ["In", 0.7489, 0.0023, 0.3576], ["Ga", 0.4995, 0.7506, 0.3563], ["In", 0.7556, 0.502, 0.3601], ["As", 0.1151, 0.125, 0.3128], ["As", 0.385, 0.375, 0.3128], ["As", 0.1151, 0.625, 0.3128], ["As", 0.385, 0.875, 0.3128], ["As", 0.6151, 0.125, 0.3128], ["As", 0.885, 0.375, 0.3128], ["As", 0.6151, 0.625, 0.3128], ["As", 0.885, 0.875, 0.3128], ["Ga", 0.0, 0.0, 0.2681], ["In", 0.25, 0.25, 0.2681], ["Ga", 0.0, 0.5, 0.2681], ["In", 0.25, 0.75, 0.2681], ["Ga", 0.5, 0.0, 0.2681], ["In", 0.75, 0.25, 0.2681], ["Ga", 0.5, 0.5, 0.2681], ["In", 0.75, 0.75, 0.2681], ["As", 0.1151, 0.375, 0.2234], ["As", 0.385, 0.125, 0.2234], ["As", 0.1151, 0.875, 0.2234], ["As", 0.385, 0.625, 0.2234], ["As", 0.6151, 0.375, 0.2234], ["As", 0.885, 0.125, 0.2234], ["As", 0.6151, 0.875, 0.2234], ["As", 0.885, 0.625, 0.2234], ["Ga", 0.0, 0.25, 0.1788], ["In", 0.25, 0.0, 0.1788], ["Ga", 0.0, 0.75, 0.1788], ["In", 0.25, 0.5, 0.1788], ["Ga", 0.5, 0.25, 0.1788], ["In", 0.75, 0.0, 0.1788], ["Ga", 0.5, 0.75, 0.1788], ["In", 0.75, 0.5, 0.1788], ["As", 0.1151, 0.125, 0.1341], ["As", 0.385, 0.375, 0.1341], ["As", 0.1151, 0.625, 0.1341], ["As", 0.385, 0.875, 0.1341], ["As", 0.6151, 0.125, 0.1341], ["As", 0.885, 0.375, 0.1341], ["As", 0.6151, 0.625, 0.1341], ["As", 0.885, 0.875, 0.1341], ["Ga", 0.9984, 0.0035, 0.0878], ["In", 0.2529, 0.2505, 0.0891], ["Ga", 0.005, 0.498, 0.0863], ["In", 0.2521, 0.7474, 0.0875], ["Ga", 0.5, 0.9988, 0.0892], ["In", 0.7503, 0.251, 0.0886], ["Ga", 0.4951, 0.505, 0.0898], ["In", 0.7536, 0.7468, 0.0887], ["As", 0.1273, 0.3729, 0.0406], ["As", 0.3971, 0.1326, 0.0435], ["As", 0.1315, 0.8906, 0.0438], ["As", 0.376, 0.6122, 0.0403], ["As", 0.6218, 0.3937, 0.0464], ["As", 0.8748, 0.1226, 0.0417], ["As", 0.6025, 0.8609, 0.0446], ["As", 0.8946, 0.6333, 0.0399], ["Ga", 0.0158, 0.2336, 0.9994], ["In", 0.2438, 0.0423, 0.9961], ["Ga", 0.0013, 0.7849, 0.0007], ["In", 0.2737, 0.4695, 0.9867], ["Ga", 0.5036, 0.2778, 0.003], ["In", 0.7478, 0.9672, 0.0011], ["Ga", 0.4951, 0.7299, 0.9961], ["In", 0.7271, 0.5392, 0.9987], ["O", 0.3312, 0.8346, 0.5952], ["O", 0.537, 0.8534, 0.8877], ["Y", 0.6403, 0.9652, 0.5389], ["Sc", 0.8734, 0.5626, 0.7416], ["Sc", 0.1426, 0.0866, 0.7911], ["Y", 0.9953, 0.3089, 0.7369], ["O", 0.7237, 0.6075, 0.5615], ["O", 0.2743, 0.4077, 0.7211], ["O", 0.2068, 0.4336, 0.6303], ["O", 0.0318, 0.4869, 0.7466], ["Sc", 0.4655, 0.7271, 0.6023], ["Sc", 0.765, 0.715, 0.6147], ["O", 0.8814, 0.5814, 0.6206], ["Sc", 0.6238, 0.4687, 0.5786], ["O", 0.7204, 0.8038, 0.4996], ["O", 0.8368, 0.8596, 0.7795], ["Y", 0.2467, 0.7375, 0.9215], ["O", 0.1779, 0.9822, 0.6344], ["O", 0.1654, 0.669, 0.7853], ["Y", 0.3583, 0.9259, 0.7354], ["Sc", 0.4009, 0.5297, 0.518], ["O", 0.1742, 0.8246, 0.5233], ["O", 0.4414, 0.9738, 0.6708], ["Sc", 0.7775, 0.1278, 0.6811], ["Sc", 0.8701, 0.0309, 0.7682], ["Sc", 0.8652, 0.9576, 0.6087], ["O", 0.6439, 0.9805, 0.9447], ["O", 0.9531, 0.5345, 0.8778], ["Sc", 0.8478, 0.4478, 0.8327], ["O", 0.264, 0.896, 0.8814], ["O", 0.861, 0.1782, 0.7319], ["O", 0.8152, 0.2472, 0.638], ["Sc", 0.2343, 0.8016, 0.8291], ["O", 0.9028, 0.8984, 0.4708], ["Sc", 0.5661, 0.6593, 0.7413], ["O", 0.3743, 0.6617, 0.6457], ["Sc", 0.2241, 0.0601, 0.8879], ["O", 0.1509, 0.9144, 0.7955], ["O", 0.5971, 0.0672, 0.4793], ["O", 0.9513, 0.6984, 0.7171], ["O", 0.3806, 0.8389, 0.7962], ["O", 0.4952, 0.0531, 0.7508], ["O", 0.0524, 0.4937, 0.5764], ["Sc", 0.2477, 0.2357, 0.7143], ["Sc", 0.5161, 0.1319, 0.6952], ["O", 0.567, 0.647, 0.803], ["O", 0.5028, 0.5415, 0.7044], ["O", 0.955, 0.6696, 0.5309], ["O", 0.3907, 0.3432, 0.9709], ["Y", 0.6434, 0.5816, 0.9036], ["Sc", 0.1842, 0.5388, 0.7418], ["Sc", 0.4267, 0.2195, 0.5444], ["O", 0.045, 0.2472, 0.5767], ["O", 0.9718, 0.1032, 0.8084], ["O", 0.7098, 0.0915, 0.7852], ["Sc", 0.7539, 0.7243, 0.8071], ["Sc", 0.5992, 0.1268, 0.8341], ["O", 0.6227, 0.2805, 0.8199], ["O", 0.9385, 0.0659, 0.6509], ["Sc", 0.6792, 0.1369, 0.9245], ["O", 0.185, 0.6051, 0.6853], ["O", 0.7328, 0.0727, 0.8669], ["O", 0.3121, 0.3214, 0.8843], ["O", 0.754, 0.7258, 0.8738], ["O", 0.1272, 0.7175, 0.6072], ["O", 0.8568, 0.371, 0.7785], ["Sc", 0.7116, 0.8958, 0.8809], ["Sc", 0.1906, 0.3571, 0.5791], ["O", 0.5592, 0.5743, 0.4841], ["Sc", 0.0685, 0.5851, 0.8308], ["O", 0.3022, 0.2005, 0.4992], ["O", 0.6443, 0.2444, 0.709], ["O", 0.9835, 0.3921, 0.6591], ["O", 0.2631, 0.4713, 0.5429], ["Y", 0.9429, 0.731, 0.8998], ["O", 0.6065, 0.6487, 0.9687], ["O", 0.5003, 0.4607, 0.8912], ["Y", 0.0784, 0.8029, 0.7486], ["O", 0.5404, 0.8251, 0.7253], ["O", 0.7854, 0.4723, 0.699], ["Sc", 0.6027, 0.9039, 0.6699], ["Sc", 0.7193, 0.2698, 0.7666], ["O", 0.0853, 0.1042, 0.9771], ["Sc", 0.2364, 0.753, 0.6523], ["O", 0.5243, 0.1451, 0.8892], ["Sc", 0.6177, 0.6866, 0.5233], ["O", 0.5512, 0.3321, 0.5536], ["O", 0.3504, 0.6795, 0.8627], ["O", 0.983, 0.3391, 0.9621], ["O", 0.2702, 0.5545, 0.9313], ["Sc", 0.9918, 0.2299, 0.6348], ["O", 0.9852, 0.9227, 0.5682], ["O", 0.7724, 0.4962, 0.9393], ["O", 0.7888, 0.3916, 0.5756], ["O", 0.9512, 0.4259, 0.4985], ["O", 0.2239, 0.0662, 0.733], ["Y", 0.6937, 0.2191, 0.5836], ["O", 0.6356, 0.0734, 0.652], ["O", 0.7005, 0.4997, 0.8479], ["Sc", 0.9078, 0.4072, 0.9184], ["Sc", 0.8962, 0.8227, 0.5277], ["O", 0.2062, 0.8464, 0.7038], ["O", 0.9784, 0.9498, 0.7245], ["O", 0.591, 0.2453, 0.9579], ["O", 0.8796, 0.3052, 0.8699], ["Y", 0.1439, 0.6308, 0.5409], ["O", 0.3951, 0.4198, 0.4687], ["O", 0.8927, 0.6077, 0.8035], ["O", 0.2484, 0.1362, 0.8339], ["Sc", 0.6233, 0.4215, 0.7005], ["O", 0.63, 0.4272, 0.7613], ["Sc", 0.9651, 0.0105, 0.9395], ["O", 0.8933, 0.885, 0.979], ["Y", 0.3462, 0.4914, 0.6676], ["O", 0.0611, 0.1011, 0.4851], ["Sc", 0.1457, 0.8902, 0.581], ["O", 0.3337, 0.6845, 0.5079], ["O", 0.1, 0.2014, 0.685], ["O", 0.1526, 0.2586, 0.7709], ["O", 0.4011, 0.8106, 0.9601], ["O", 0.7341, 0.6846, 0.7432], ["O", 0.1038, 0.7199, 0.8657], ["O", 0.8138, 0.8394, 0.6537], ["O", 0.778, 0.8354, 0.5733], ["O", 0.7266, 0.9672, 0.7144], ["O", 0.326, 0.0512, 0.9393], ["O", 0.3649, 0.9505, 0.4792], ["Sc", 0.0648, 0.5371, 0.6362], ["Y", 0.3456, 0.0592, 0.617], ["Sc", 0.26, 0.3162, 0.8248], ["Sc", 0.4871, 0.7725, 0.8353], ["O", 0.6383, 0.8682, 0.8191], ["Sc", 0.2254, 0.0529, 0.5], ["O", 0.5203, 0.819, 0.5458], ["O", 0.6337, 0.4265, 0.6363], ["O", 0.5146, 0.0907, 0.5684], ["Sc", 0.0957, 0.0225, 0.6861], ["Sc", 0.4558, 0.3003, 0.9135], ["O", 0.7793, 0.2123, 0.5145], ["Y", 0.9567, 0.2456, 0.5181], ["Sc", 0.6266, 0.9473, 0.764], ["Sc", 0.3503, 0.8499, 0.5316], ["O", 0.4973, 0.5876, 0.5664], ["O", 0.3155, 0.2336, 0.5876], ["Sc", 0.8352, 0.8206, 0.7153], ["O", 0.8845, 0.9057, 0.8952], ["O", 0.7666, 0.0564, 0.5751], ["O", 0.392, 0.4204, 0.8159], ["Sc", 0.9069, 0.136, 0.8665], ["O", 0.1276, 0.5983, 0.4732], ["O", 0.3782, 0.2068, 0.6761], ["O", 0.2642, 0.0101, 0.5546], ["O", 0.6042, 0.7666, 0.6329], ["Sc", 0.4662, 0.9461, 0.9295], ["Sc", 0.8915, 0.5245, 0.5557], ["O", 0.0689, 0.7507, 0.9509], ["Sc", 0.8192, 0.427, 0.6413], ["O", 0.1777, 0.4637, 0.8377], ["Sc", 0.56, 0.4449, 0.8158], ["Sc", 0.3329, 0.5023, 0.8738], ["O", 0.8515, 0.1268, 0.9319], ["O", 0.0563, 0.0742, 0.8917]]}, "structure_after_r2scan": {"lattice_angstrom": [[11.782, 0.0, 0.0], [0.0, 11.782, 0.0], [0.0, 0.0, 32.955]], "sites_fractional": [["Ga", 0.9907, 0.9995, 0.4466], ["In", 0.2837, 0.2913, 0.4459], ["Ga", 0.0062, 0.5052, 0.4544], ["In", 0.2338, 0.7184, 0.4517], ["Ga", 0.4798, 0.0041, 0.4464], ["In", 0.7072, 0.1943, 0.4577], ["Ga", 0.5015, 0.4947, 0.4376], ["In", 0.773, 0.795, 0.441], ["As", 0.1082, 0.3726, 0.4061], ["As", 0.3831, 0.1367, 0.4004], ["As", 0.1212, 0.8716, 0.4068], ["As", 0.3823, 0.6288, 0.3995], ["As", 0.6254, 0.3571, 0.4055], ["As", 0.8738, 0.1276, 0.4051], ["As", 0.6008, 0.8772, 0.4015], ["As", 0.8859, 0.6278, 0.407], ["Ga", 0.9968, 0.2479, 0.359], ["In", 0.2492, 0.9988, 0.3589], ["Ga", 0.0019, 0.7497, 0.3595], ["In", 0.2447, 0.4967, 0.3584], ["Ga", 0.5043, 0.2518, 0.3564], ["In", 0.7461, 0.9996, 0.3578], ["Ga", 0.4978, 0.7489, 0.3557], ["In", 0.753, 0.4997, 0.3604], ["As", 0.1151, 0.125, 0.3128], ["As", 0.385, 0.375, 0.3128], ["As", 0.1151, 0.625, 0.3128], ["As", 0.385, 0.875, 0.3128], ["As", 0.6151, 0.125, 0.3128], ["As", 0.885, 0.375, 0.3128], ["As", 0.6151, 0.625, 0.3128], ["As", 0.885, 0.875, 0.3128], ["Ga", 0.0, 0.0, 0.2681], ["In", 0.25, 0.25, 0.2681], ["Ga", 0.0, 0.5, 0.2681], ["In", 0.25, 0.75, 0.2681], ["Ga", 0.5, 0.0, 0.2681], ["In", 0.75, 0.25, 0.2681], ["Ga", 0.5, 0.5, 0.2681], ["In", 0.75, 0.75, 0.2681], ["As", 0.1151, 0.375, 0.2234], ["As", 0.385, 0.125, 0.2234], ["As", 0.1151, 0.875, 0.2234], ["As", 0.385, 0.625, 0.2234], ["As", 0.6151, 0.375, 0.2234], ["As", 0.885, 0.125, 0.2234], ["As", 0.6151, 0.875, 0.2234], ["As", 0.885, 0.625, 0.2234], ["Ga", 0.0, 0.25, 0.1788], ["In", 0.25, 0.0, 0.1788], ["Ga", 0.0, 0.75, 0.1788], ["In", 0.25, 0.5, 0.1788], ["Ga", 0.5, 0.25, 0.1788], ["In", 0.75, 0.0, 0.1788], ["Ga", 0.5, 0.75, 0.1788], ["In", 0.75, 0.5, 0.1788], ["As", 0.1151, 0.125, 0.1341], ["As", 0.385, 0.375, 0.1341], ["As", 0.1151, 0.625, 0.1341], ["As", 0.385, 0.875, 0.1341], ["As", 0.6151, 0.125, 0.1341], ["As", 0.885, 0.375, 0.1341], ["As", 0.6151, 0.625, 0.1341], ["As", 0.885, 0.875, 0.1341], ["Ga", 0.0062, 0.9964, 0.0902], ["In", 0.2504, 0.2524, 0.0881], ["Ga", 0.0031, 0.4956, 0.0864], ["In", 0.255, 0.7447, 0.088], ["Ga", 0.4987, 0.9978, 0.0878], ["In", 0.7468, 0.2557, 0.0897], ["Ga", 0.4978, 0.5017, 0.0891], ["In", 0.7486, 0.7501, 0.0875], ["As", 0.12, 0.3708, 0.0387], ["As", 0.3883, 0.1281, 0.0429], ["As", 0.1331, 0.8836, 0.0443], ["As", 0.3727, 0.6057, 0.0411], ["As", 0.6205, 0.3904, 0.0438], ["As", 0.8849, 0.1242, 0.0513], ["As", 0.6004, 0.8654, 0.0402], ["As", 0.8879, 0.6259, 0.0415], ["Ga", 0.0038, 0.2239, 0.0011], ["In", 0.2322, 0.0376, 0.9951], ["Ga", 0.0011, 0.7703, 0.0038], ["In", 0.2682, 0.4653, 0.9859], ["Ga", 0.4937, 0.2727, 0.003], ["In", 0.7643, 0.9834, 0.009], ["Ga", 0.4848, 0.7226, 0.995], ["In", 0.7227, 0.5406, 0.9955], ["O", 0.3146, 0.8195, 0.5959], ["O", 0.5321, 0.7716, 0.8893], ["Y", 0.63, 0.9571, 0.538], ["Sc", 0.8736, 0.5374, 0.7391], ["Sc", 0.1354, 0.0598, 0.7901], ["Y", 0.9933, 0.2866, 0.7388], ["O", 0.7187, 0.5976, 0.5597], ["O", 0.2715, 0.3813, 0.724], ["O", 0.202, 0.4444, 0.6313], ["O", 0.0325, 0.4652, 0.7446], ["Sc", 0.458, 0.7167, 0.6013], ["Sc", 0.7552, 0.7, 0.6145], ["O", 0.8728, 0.5678, 0.6199], ["Sc", 0.6189, 0.4608, 0.5785], ["O", 0.7123, 0.7998, 0.4998], ["O", 0.7843, 0.8431, 0.7806], ["Y", 0.223, 0.7129, 0.9191], ["O", 0.1667, 0.9932, 0.6315], ["O", 0.1501, 0.652, 0.7883], ["Y", 0.3585, 0.9132, 0.7304], ["Sc", 0.3942, 0.5248, 0.5168], ["O", 0.1651, 0.8173, 0.5259], ["O", 0.4422, 0.9562, 0.6675], ["Sc", 0.7731, 0.1151, 0.6794], ["Sc", 0.8596, 0.0098, 0.7638], ["Sc", 0.8492, 0.9462, 0.6092], ["O", 0.5904, 0.9563, 0.9287], ["O", 0.9449, 0.5101, 0.8763], ["Sc", 0.8311, 0.4251, 0.8326], ["O", 0.2721, 0.8767, 0.8804], ["O", 0.8569, 0.1606, 0.7306], ["O", 0.8127, 0.2299, 0.6336], ["Sc", 0.2144, 0.7811, 0.8258], ["O", 0.8983, 0.8956, 0.4716], ["Sc", 0.5644, 0.6496, 0.7386], ["O", 0.3712, 0.6456, 0.6442], ["Sc", 0.2003, 0.0372, 0.8892], ["O", 0.1253, 0.8888, 0.7931], ["O", 0.595, 0.0642, 0.4791], ["O", 0.9458, 0.677, 0.7146], ["O", 0.3546, 0.8192, 0.7896], ["O", 0.4921, 0.0388, 0.7465], ["O", 0.0451, 0.4851, 0.5742], ["Sc", 0.2432, 0.2132, 0.7145], ["Sc", 0.5141, 0.1121, 0.6919], ["O", 0.568, 0.6686, 0.7999], ["O", 0.5005, 0.5267, 0.7049], ["O", 0.9477, 0.6639, 0.5306], ["O", 0.3826, 0.34, 0.9709], ["Y", 0.619, 0.5949, 0.8993], ["Sc", 0.1892, 0.5037, 0.7543], ["Sc", 0.4222, 0.2161, 0.5446], ["O", 0.0451, 0.2408, 0.5756], ["O", 0.9636, 0.0873, 0.8045], ["O", 0.7097, 0.0781, 0.7853], ["Sc", 0.7456, 0.6821, 0.8068], ["Sc", 0.6045, 0.1034, 0.8353], ["O", 0.6375, 0.2649, 0.8201], ["O", 0.93, 0.0479, 0.6519], ["Sc", 0.6481, 0.113, 0.9259], ["O", 0.2073, 0.61, 0.7029], ["O", 0.7368, 0.0617, 0.8717], ["O", 0.2978, 0.3142, 0.8836], ["O", 0.7487, 0.7166, 0.868], ["O", 0.1155, 0.699, 0.6107], ["O", 0.8553, 0.3473, 0.7804], ["Sc", 0.6887, 0.8796, 0.8827], ["Sc", 0.1878, 0.357, 0.5812], ["O", 0.5528, 0.5718, 0.4828], ["Sc", 0.0517, 0.5681, 0.8309], ["O", 0.2988, 0.1972, 0.4992], ["O", 0.6395, 0.2281, 0.7062], ["O", 0.9819, 0.3758, 0.6526], ["O", 0.2573, 0.4656, 0.5423], ["Y", 0.92, 0.7019, 0.903], ["O", 0.5934, 0.6393, 0.9678], ["O", 0.4916, 0.4516, 0.8868], ["Y", 0.0916, 0.7653, 0.7396], ["O", 0.5446, 0.8141, 0.7242], ["O", 0.79, 0.4352, 0.6997], ["Sc", 0.6086, 0.886, 0.6693], ["Sc", 0.7165, 0.2517, 0.7645], ["O", 0.0719, 0.098, 0.9762], ["Sc", 0.2358, 0.7366, 0.6507], ["O", 0.5189, 0.1586, 0.8842], ["Sc", 0.6102, 0.6796, 0.5233], ["O", 0.5495, 0.3254, 0.552], ["O", 0.3295, 0.661, 0.8569], ["O", 0.9409, 0.321, 0.9656], ["O", 0.2588, 0.5368, 0.9281], ["Sc", 0.9904, 0.2125, 0.6335], ["O", 0.9747, 0.9082, 0.5714], ["O", 0.7771, 0.5269, 0.9347], ["O", 0.7828, 0.3839, 0.574], ["O", 0.946, 0.4228, 0.4972], ["O", 0.2185, 0.0464, 0.7338], ["Y", 0.6958, 0.2107, 0.5778], ["O", 0.6392, 0.05, 0.6496], ["O", 0.6881, 0.5057, 0.8422], ["Sc", 0.8888, 0.3981, 0.9194], ["Sc", 0.8876, 0.8169, 0.5287], ["O", 0.1991, 0.8494, 0.6955], ["O", 0.9695, 0.9153, 0.7252], ["O", 0.5749, 0.2353, 0.9577], ["O", 0.8636, 0.2889, 0.8729], ["Y", 0.1363, 0.6259, 0.5398], ["O", 0.3911, 0.4157, 0.4673], ["O", 0.8881, 0.5802, 0.8018], ["O", 0.2287, 0.1132, 0.8371], ["Sc", 0.6215, 0.4057, 0.6998], ["O", 0.624, 0.4077, 0.7612], ["Sc", 0.9375, 0.9902, 0.942], ["O", 0.899, 0.8811, 0.9892], ["Y", 0.3347, 0.488, 0.6745], ["O", 0.0601, 0.0952, 0.4849], ["Sc", 0.1386, 0.8869, 0.5821], ["O", 0.3256, 0.6792, 0.5069], ["O", 0.092, 0.1849, 0.6864], ["O", 0.149, 0.2349, 0.7722], ["O", 0.3772, 0.7854, 0.959], ["O", 0.7326, 0.6519, 0.7401], ["O", 0.0842, 0.7041, 0.8679], ["O", 0.7955, 0.824, 0.6554], ["O", 0.7667, 0.8231, 0.5742], ["O", 0.728, 0.9589, 0.7153], ["O", 0.3072, 0.0295, 0.9377], ["O", 0.3622, 0.946, 0.4794], ["Sc", 0.0488, 0.5309, 0.6321], ["Y", 0.3394, 0.0565, 0.6172], ["Sc", 0.2508, 0.2922, 0.8246], ["Sc", 0.4659, 0.7682, 0.8319], ["O", 0.5783, 0.9198, 0.8288], ["Sc", 0.2243, 0.0489, 0.4995], ["O", 0.5099, 0.8116, 0.5466], ["O", 0.6338, 0.422, 0.6363], ["O", 0.5099, 0.0863, 0.5672], ["Sc", 0.0877, 0.0033, 0.6854], ["Sc", 0.446, 0.2947, 0.9124], ["O", 0.7837, 0.2091, 0.5132], ["Y", 0.9613, 0.242, 0.5167], ["Sc", 0.6227, 0.9324, 0.7663], ["Sc", 0.3404, 0.8433, 0.532], ["O", 0.4933, 0.5805, 0.5645], ["O", 0.3124, 0.2324, 0.5882], ["Sc", 0.8284, 0.7998, 0.7162], ["O", 0.8588, 0.8768, 0.9051], ["O", 0.762, 0.0436, 0.5711], ["O", 0.385, 0.3955, 0.8138], ["Sc", 0.8982, 0.1246, 0.859], ["O", 0.123, 0.5938, 0.4723], ["O", 0.3689, 0.1794, 0.6744], ["O", 0.2609, 0.0021, 0.5541], ["O", 0.5965, 0.7464, 0.6326], ["Sc", 0.4291, 0.9008, 0.9198], ["Sc", 0.8832, 0.5164, 0.5532], ["O", 0.0535, 0.7296, 0.9524], ["Sc", 0.8159, 0.4074, 0.6392], ["O", 0.1694, 0.4471, 0.8268], ["Sc", 0.5558, 0.4113, 0.8165], ["Sc", 0.3244, 0.4877, 0.8687], ["O", 0.7982, 0.0767, 0.9553], ["O", 0.0262, 0.0549, 0.8921]]}, "definitions": "The barrier for holes is the channel's valence edge less the insulator's, and that for electrons is the insulator's conduction edge less the channel's. By our own rule, the glass's valence edge passes over one filled level for every 20 anions, which in oxides usually puts it 0.2 to 0.7 eV under the highest, and with nitrogen can put it further. Its conduction edge passes over up to as many empty levels that are spread over fewer than ten atoms.", "run_times": ["r²SCAN and HSE06 on the channel's crystal in our DFT code (8 atoms): 279 s on 16 vCPUs (AMD EPYC).", "melt, quench and vibrations of the glass with PET-MAD, 6 runs (100 atoms): 1,062 to 2,041 s each on 4 vCPUs (AMD EPYC, Intel Xeon).", "r²SCAN relaxation of the glass in our DFT code, 6 runs (100 atoms): 71 to 405 s each on 16 vCPUs (AMD EPYC, Intel Xeon).", "levels of the glass in our DFT code, once with HSE06 and twice with dielectric-dependent PBE0, 6 runs (100 atoms): 217 to 459 s each on 16 vCPUs (AMD EPYC, Intel Xeon).", "melt and quench of the insulator on the channel with PET-MAD, 10 runs (250 atoms): 659 to 1,429 s each on 16 vCPUs (AMD EPYC, Intel Xeon).", "r²SCAN relaxation of the stack in our DFT code, 10 runs (250 atoms): 231 to 443 s each on 16 vCPUs (AMD EPYC, Intel Xeon)."]}